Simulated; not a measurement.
{"film": "amorphous In–Ga–Zn oxide (In:Ga:Zn = 1:1:2)", "defect": "an oxygen vacancy", "method": "Plane-wave PAW DFT in VASP 6.6.1, with the potentials In_d, Ga_d_GW, Zn, O and H, at 450 eV, in a periodic amorphous cell of about 72 metal atoms, made self-consistent at the one k-point (¼, ¼, ¼). Each run begins with a rough one in PBEsol, which in a charged cell gives a BRMIX warning, as it starts from neutral atoms. Every run is a single point at a structure that r²SCAN relaxed in our DFT code, in a cell that a learned potential had quenched. A defect's structure is a minimum from a search about one site. It needn't be the lowest there, nor its charge the stable one. The cell has one defect for about 100 O, and a uniform background cancels any charge. Its O are matched to the perfect film's by the least movement, which also names any vacant site, and a distance from the defect is from the nearest of that site and its H. r²SCAN and LAK are meta-GGAs, and HSE06 is a screened hybrid. A quadrupole coupling, as NMR sees it, is C_Q = eQV_zz/h, where V_zz is the largest principal value in size of the electric field gradient at the nucleus, with the atoms at rest and no spin. η is that tensor's asymmetry, from 0 to 1, and near 1 the sign of C_Q means little. Q is 2.85783 for ²H, −25.58 for ¹⁷O, 772 for ¹¹⁵In, 107 for ⁷¹Ga and 122 for ⁶⁷Zn, in mb (Pyykkö, Mol. Phys. 116, 1328, 2018), the last good to 8%. The cores are frozen, so their polarisation is left out. The atoms described are any H, any hydroxyl's O, the nearest metal to any H on metal and, where electrons are trapped, the nearby metal or pair of metals whose spheres gain most s electrons in r²SCAN. Beside an H, those must also match the metals that hold the electrons in our DFT code. If that leaves no O or no metal, the most changed one is added, which is that within 4 Å whose 1s level the defect moves most, up or down. In, Ga and Zn count as bonded to O within 2.65, 2.35 and 2.5 Å, and to H within 2.45, 2.2 and 2.25, and H to O within 1.3.", "film's_making": "The film is modelled by 8 cubic, periodic and stoichiometric cells of 162 atoms, with no surface and no hydrogen of their own. A learned potential cooled each from a melt, at 30 K/ps from 1,900 to 700 K, at no pressure. Most compositions were cooled more slowly, but those like this one then tend to crystallise. r²SCAN relaxed the cells to zero pressure, though a cube keeps a shear stress of about 1 GPa, and aged them: it put a vacancy (neutral, and +2) or a proton at each O, or a hydride beside each metal atom, relaxed, undid that and relaxed again, and kept any form that was over 0.04 eV lower with no O–O or metal–metal bond. A wider search can still find lower ones. A sputtered or ALD film isn't made so, and its structure may differ.", "known_errors": "Against PySCF's r²SCAN with all electrons in 11 small molecules, the gradients at In, Ga and Zn were on average 10 to 12% too small with the usual potentials, and 2 to 4% with semicore ones, which free the next s and p shells. With either they were about 4% too small at O, and 3% too large at H. In four cells of amorphous InGaZnO₄, semicore potentials raised In's by 10%, Ga's by 9% and Zn's by 4%. No value here is corrected for that. In five defects' cells with the usual potentials, a cutoff of 600 eV or four k-points moved an element's in r²SCAN by under 1% on average. No larger cell was tried, and no second code has repeated a film.", "lab_check": "Against seven measured couplings of Zn, Ga and O in crystalline oxides and hydroxides, r²SCAN's median miss was 20%, which misses our bar of 15%, LAK's 20% and HSE06's 18%. r²SCAN's were 20 to 26% too small at three Ga, 43% at the one Zn, and up to 17% too large at three O. With semicore potentials, which we tried afterwards, its median miss was 18%. We found none at In or H, or in a film.", "series": "Quadrupole couplings: oxygen vacancies in amorphous In–Ga–Zn oxide (In:Ga:Zn = 1:1:2)", "cell": {"name": "cell 8, site 130", "atoms_with_no_defect": "In18 Ga18 Zn36 O90", "side_Å": 12.73, "film's_density_g/cm³": 5.67}, "charge": "0", "metals_about_the_vacant_site_in_the_perfect_film": "InGaZn2", "atoms_within_4_Å_of_the_defect_or_described_below,_by_their_numbers_in_this_cell,_xyz_in_Å": "the vacant site: 0.00 0.00 0.00; Ga 29: 0.91 0.22 1.31; In 0: -0.47 -1.54 -0.16; O 84: -1.91 -0.77 -1.54; O 126: 1.10 2.08 1.05; Zn 60: 1.43 0.11 -2.26; O 108: 0.52 -1.60 -2.22; O 125: -0.08 -0.20 2.87; Zn 69: -2.91 0.29 -0.16; O 99: -2.45 -1.58 1.00; Ga 28: 1.14 2.86 -0.58; O 144: -0.58 2.97 -1.27; O 91: 2.64 -0.08 1.97; O 160: 0.24 1.15 -3.28; O 118: -0.15 -3.40 0.80; Zn 52: -1.88 -1.06 2.77; O 139: 3.12 -0.08 -1.63; O 138: -2.90 1.72 1.32; In 6: -1.07 -0.62 -3.46", "nuclei": [{"nucleus": "¹⁷O of atom 144", "is": "the most changed O within 4 Å", "neighbours_(and_how_many_O_each_metal_has)": "Ga at 1.85 Å (4 O), Zn at 1.92 Å (5 O), In at 2.04 Å (5 O)", "from_the_defect_Å": 3.28, "in_the_perfect_film": "Ga at 1.87 Å (4 O), Zn at 2.06 Å (5 O), In at 2.08 Å (5 O), Zn at 2.31 Å (5 O)", "moved_from_there_Å": 0.26, "in_the_perfect_film_in_r²SCAN": {"C_Q_MHz": 3.53, "η": 0.16}, "C_Q_MHz": {"r²SCAN": 5.47, "LAK": 5.07, "HSE06": 5.72}, "η": {"r²SCAN": 0.2, "LAK": 0.22, "HSE06": 0.19}}, {"nucleus": "¹¹⁵In of atom 0", "is": "a metal with a share of the trapped electrons", "neighbours": "O at 2.11, 2.14, 2.29 and 2.30 Å; nearest metal Ga at 2.67 Å", "from_the_defect_Å": 1.62, "in_the_perfect_film": "O at 2.07, 2.12, 2.15, 2.22, 2.26 and 2.52 Å; nearest metal Zn at 3.12 Å", "moved_from_there_Å": 0.7, "s_electrons_gained_in_r²SCAN": 0.1, "in_the_perfect_film_in_r²SCAN": {"C_Q_MHz": 339, "η": 0.47}, "C_Q_MHz": {"r²SCAN": 183, "LAK": 191, "HSE06": 194}, "η": {"r²SCAN": 0.5, "LAK": 0.61, "HSE06": 0.53}}, {"nucleus": "⁷¹Ga of atom 29", "is": "a metal with a share of the trapped electrons", "neighbours": "O at 1.88, 1.89 and 1.90 Å; nearest metal In at 2.67 Å", "from_the_defect_Å": 1.61, "in_the_perfect_film": "O at 1.83, 1.84, 1.85 and 1.86 Å; nearest metal Ga at 3.05 Å", "moved_from_there_Å": 0.34, "s_electrons_gained_in_r²SCAN": 0.08, "in_the_perfect_film_in_r²SCAN": {"C_Q_MHz": 20.1, "η": 0.12}, "C_Q_MHz": {"r²SCAN": -13.7, "LAK": -15.2, "HSE06": -14.2}, "η": {"r²SCAN": 0.9, "LAK": 0.79, "HSE06": 0.88}}], "other_atoms_within_4_Å": {"columns": "the atom (and its neighbours), its distance from the defect in Å, C_Q in MHz in the perfect film in r²SCAN, the same here in r²SCAN, LAK and HSE06, and η here in r²SCAN", "rows": ["O 84 (In3Zn) 2.57 2.73 -2.04 -1.91 -2.14 0.81", "O 126 (InGa2) 2.58 5.64 6.15 5.70 6.40 0.35", "Zn 60 (3 O, was 4 O) 2.68 -17.8 54.7 55.4 55.6 0.55", "O 108 (In2Zn2) 2.79 2.21 1.68 1.63 1.75 0.20", "O 125 (In2GaZn, was InGaZn) 2.88 3.28 1.80 1.58 1.93 0.70", "Zn 69 (5 O) 2.93 22.6 16.0 16.5 16.3 0.67", "O 99 (In2Zn2, was In2Zn) 3.08 3.85 -2.94 -2.83 -3.10 0.50", "Ga 28 (4 O) 3.13 -19.1 22.2 22.3 22.9 0.74", "O 91 (Ga2Zn) 3.29 5.38 5.12 4.72 5.34 0.49", "O 160 (In2Zn2) 3.48 -4.42 4.01 3.79 4.17 0.94", "O 118 (In2Ga) 3.49 3.91 4.12 -3.84 4.39 0.98", "Zn 52 (4 O) 3.51 -17.9 18.8 19.1 19.1 0.92", "O 139 (GaZn2) 3.52 4.42 4.26 3.87 4.48 0.64", "O 138 (Zn4) 3.62 2.39 3.19 3.02 3.24 0.70", "In 6 (6 O) 3.68 -159 -170 -170 -176 0.78"]}, "run_times": ["r²SCAN ground state, with core levels and field gradients, in VASP, 2 runs (161 to 162 atoms): 563 to 724 s each on 16 vCPUs (AMD EPYC, Intel Xeon).", "LAK ground state, with core levels and field gradients, in VASP (161 atoms): 510 s on 16 vCPUs (Intel Xeon).", "HSE06 ground state, with core levels and field gradients, in VASP (161 atoms): 4,076 s on 16 vCPUs (AMD EPYC)."]}